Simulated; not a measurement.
{"conductor": "MoP (WC type)", "boundary": "(30-34) twin boundary", "disorientation_deg": 98, "series": ["The resistance of grain boundaries in MoP (WC type): twins by 180° on planes through [1-210]", "The resistance of grain boundaries in MoP (WC type): twins by 180° about the boundary's normal", "The resistance of the (30-34) twin boundary in WC type conductors"], "method": "Landauer transmission at zero bias between two semi-infinite perfect crystals, from plane-wave PAW DFT in our DFT code, in r²SCAN, PBEsol and LAK (the meta-GGA of Lebeda, Aschebrock and Kümmel), all on one structure. The junction's potential comes from a slab of 158 atoms, with about 15 Å or more of each crystal, k-points that span 57 Å or more, Fermi–Dirac occupations at 300 K and no search for lower electronic states. Each crystal's potential comes from a bulk run of its own. The plane waves fade out smoothly around 450 eV in r²SCAN, 300 eV in PBEsol and 570 eV in LAK. The conductance per area, G, is averaged over the electrons' energies at 300 K, with the atoms at rest, and is summed over 259 inequivalent k-points in r²SCAN, which the program refined. With G₁ and G₂ the perfect crystals' ballistic conductances, the specific resistance is 1/G − (1/G₁ + 1/G₂)/2, a formula that takes the arriving electrons' directions to be randomised. 1 fΩ m² is 10⁻¹⁵ Ω m². In r²SCAN, PBEsol and LAK we left out the program's second self-consistent run, at 300 K and on refined k-points.", "structure_found_by": "The clean boundary is flat, ordered and at 0 K. 683 trials on interatomic potentials, ranked by the learned potential PET-MAD, proposed its forms, at the crystal's own composition. r²SCAN relaxed the best in a periodic bicrystal, whose boundaries are about 12 Å apart, and this is the lowest that ended soundly, or the simplest that ties with it. It was then set between two perfect crystals at r²SCAN's lattice, which were held at the offset of that bicrystal's grains, and r²SCAN relaxed the 18 Å between them again, in a slab with about 7 Å or more of each.", "tests": "On 15 ordered grain boundaries in 11 conductors, 25 Å of each crystal in the slab changed the resistance by at most 0.5%. Relaxing a region about 10 Å thicker around each of those boundaries changed its resistance by at most 2%. As a second code, SIESTA with TBtrans repeated 200 of our smaller ordered boundaries in PBEsol, on the same structures and by the same formula. Of those, 95 had a guest, and 183 were drawn at random. It gave no result on 2 more. Our DFT code's whole resistance differed from SIESTA's by a median 1.3%, and by at most 20%.", "lab_check": "We found no usable measurement of the resistance of a boundary or fault in such a compound. On elemental metals' clean boundaries this method missed its lab check, as in earlier studies, since real polycrystals resisted up to several times as much.", "results": {"r²SCAN": {"specific_resistance_fOhm_m2": 2.3, "conductance_per_fOhm_m2": 0.2684, "perfect_crystal's_ballistic_conductance_per_fOhm_m2": 0.704, "percent_of_channels_reflected": 61.9, "program's_estimate_of_the_k_sum's_error_in_the_conductance_percent": 0.7}, "PBEsol": {"specific_resistance_fOhm_m2": 2.12, "conductance_per_fOhm_m2": 0.2847, "perfect_crystal's_ballistic_conductance_per_fOhm_m2": 0.721, "percent_of_channels_reflected": 60.5, "program's_estimate_of_the_k_sum's_error_in_the_conductance_percent": 0.7}, "LAK": {"specific_resistance_fOhm_m2": 2.49, "conductance_per_fOhm_m2": 0.2538, "perfect_crystal's_ballistic_conductance_per_fOhm_m2": 0.689, "percent_of_channels_reflected": 63.2, "program's_estimate_of_the_k_sum's_error_in_the_conductance_percent": 0.7}}, "range_across_methods_as_percent_of_their_mean": 15.8, "resistivity_that_one_such_boundary_across_a_line_every_10_nm_would_add_uOhm_cm": {"r²SCAN": 23.0, "PBEsol": 21.2, "LAK": 24.9}, "copper_calculated_likewise": {"boundary": "Σ5 (210)[001] symmetric tilt boundary", "specific_resistance_fOhm_m2": {"r²SCAN": 0.142, "PBEsol": 0.14, "LAK": 0.146}, "this_boundary's_over_that": {"r²SCAN": 16, "PBEsol": 15, "LAK": 17}}, "the_boundary": {"about": "In r²SCAN, for the clean boundary in the periodic bicrystal. A bond joins unlike atoms within 3.07 Å. An atom is disturbed if its neighbours lie, as a root mean square, over a tenth of the shortest bond from their places in either grain.", "lattice_constants_A": [3.235, 3.235, 3.181], "energy_J_m2": 1.488, "excess_volume_A3_per_A2": 0.18, "repeat's_area_A2": 47.6, "the_boundary's_plane_is": "no mirror or glide plane", "disturbed_atoms_per_nm2": 33.6, "net_bonds_missing_per_nm2": 8.4, "shortest_distances_A": {"bicrystal": {"Mo–Mo": 2.83, "Mo–P": 2.37, "P–P": 2.33}, "bulk": {"Mo–Mo": 3.18, "Mo–P": 2.45, "P–P": 3.18}}}, "its_electrons": {"method": "r²SCAN", "percent_reflected_at_0.15_eV_below_the_Fermi_level_at_it_and_0.15_eV_above": [59, 62, 65], "least_and_most_Bader_charge_e": {"between_the_crystals": {"P": [-0.97, -0.52], "Mo": [0.69, 0.84]}, "in_the_lower_crystal": {"P": -0.81, "Mo": 0.81}}}, "structure": {"repeat_in_the_plane_A": [[3.2352, 0.0, 0.0], [0.0, 14.7203, 0.0]], "lower_crystal": {"fills_the_heights_below_A": 2.622, "vectors_A": [[-3.2352, 0.0, 0.0], [0.0, -14.7203, 0.0], [1.6176, -4.1957, 0.6055]], "atoms_A": [["Mo", 1.618, 13.523, 5.952], ["P", 0.0, 13.202, 7.769]]}, "atoms_between_A": [["P", 0.0, 2.598, 2.923], ["Mo", 0.0, 5.057, 2.923], ["P", 1.618, 13.135, 3.546], ["Mo", 1.618, 0.862, 3.536], ["P", 0.0, 8.932, 4.129], ["Mo", 0.0, 11.394, 4.132], ["P", 1.618, 4.726, 4.729], ["Mo", 1.618, 7.188, 4.736], ["P", 0.0, 0.532, 5.369], ["Mo", 0.0, 2.981, 5.347], ["Mo", 1.618, 13.541, 5.98], ["P", 1.618, 11.1, 5.946], ["Mo", 0.0, 9.346, 6.537], ["P", 0.0, 6.869, 6.553], ["P", 1.618, 2.651, 7.158], ["Mo", 1.618, 5.108, 7.139], ["Mo", 0.0, 0.914, 7.806], ["P", 0.0, 13.229, 7.861], ["P", 1.618, 9.018, 8.31], ["Mo", 1.618, 11.496, 8.346], ["P", 0.0, 4.806, 8.921], ["Mo", 0.0, 7.255, 8.948], ["Mo", 1.618, 3.043, 9.595], ["P", 1.618, 0.626, 9.661], ["P", 0.0, 11.31, 10.179], ["Mo", 0.0, 13.694, 10.534], ["Mo", 1.618, 9.487, 10.641], ["P", 1.618, 6.813, 10.799], ["Mo", 0.0, 5.081, 11.29], ["P", 0.0, 2.591, 11.337], ["P", 0.0, 10.021, 12.376], ["Mo", 0.0, 7.652, 12.43], ["P", 1.618, 14.223, 12.492], ["Mo", 1.618, 11.79, 12.737], ["P", 0.0, 3.72, 13.359], ["Mo", 0.0, 1.211, 13.359], ["Mo", 1.618, 5.438, 13.981], ["P", 1.618, 7.911, 14.169], ["P", 0.0, 12.118, 14.553], ["Mo", 0.0, 9.656, 14.737], ["Mo", 1.618, 13.886, 15.111], ["P", 1.618, 1.576, 15.143], ["Mo", 0.0, 3.315, 15.802], ["P", 0.0, 5.743, 15.839], ["P", 1.618, 9.997, 16.5], ["Mo", 1.618, 7.483, 16.498], ["P", 0.0, 14.181, 16.961], ["Mo", 0.0, 11.75, 17.029], ["P", 1.618, 3.634, 17.631], ["Mo", 1.618, 1.196, 17.6], ["P", 0.0, 7.841, 18.289], ["Mo", 0.0, 5.375, 18.254], ["P", 1.618, 12.055, 18.843], ["Mo", 1.618, 9.585, 18.876], ["P", 0.0, 1.51, 19.436], ["Mo", 0.0, 13.795, 19.441], ["P", 1.618, 5.706, 20.073], ["Mo", 1.618, 3.247, 20.057]], "upper_crystal": {"fills_the_heights_above_A": 20.367, "vectors_A": [[3.2352, 0.0, 0.0], [0.0, 14.7203, 0.0], [-1.6176, 4.1957, 0.6055]], "atoms_A": [["Mo", 1.618, 1.198, 17.643], ["P", 3.235, 1.518, 19.459]]}}, "run_times": ["r²SCAN relaxation between two leads, in our DFT code (106 atoms): 14 s on one H100.", "r²SCAN transmission in our DFT code (158 atoms): 91 s on one H100.", "PBEsol transmission in our DFT code (158 atoms): 82 s on one H100.", "LAK transmission in our DFT code (158 atoms): 117 s on one H100."]}